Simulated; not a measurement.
{"formula": "TaPd5Al", "space_group": "P4/mmm", "property": "plasma frequency and Fermi velocity", "method": {"name": "r²SCAN", "program": "The DFT code and BoltzTraP2 26.3.1", "known_error": "In our tests on 28 metals, its plasma frequencies missed the measured ones by 13% in the median and were mostly too high, most of all in the magnets Fe and FeSn, at 1.7 and 2.6 times the measured."}, "notes": ["BoltzTraP2 interpolated the bands from 192 irreducible k-points. The sums over the Fermi surface are at 300 K, without spin–orbit coupling. The plasma frequency is Drude's, unscreened. All electrons are taken to have one mean free path λ, which isn't calculated. Correlations that make electrons heavier are left out."], "values": {"plasma_frequency_eV": 2.94, "rms_fermi_velocity_1e5_m_per_s": 4.0, "resistivity_times_mean_free_path_1e-16_ohm_m2": 29.5, "lowest_plasma_frequency_eV": 2.03, "highest_plasma_frequency_eV": 3.3, "resistivity_times_mean_free_path_along_best_axis_1e-16_ohm_m2": 24.1, "resistivity_times_mean_free_path_along_worst_axis_1e-16_ohm_m2": 53.4}, "structure": {"cell": {"a": 3.981, "c": 6.855}, "sites": [["Ta", "1a", 0, 0, 0], ["Pd", "1c", 0.5, 0.5, 0], ["Pd", "4i", 0, 0.5, 0.2785], ["Al", "1d", 0.5, 0.5, 0.5]], "relaxed_in": "r²SCAN", "starting_structure": "a calculated one from the Alexandria database"}, "ground_state": {"method": "r²SCAN", "program": "dft", "energy_above_hull_meV_per_atom": 52, "magnetic_order": "none"}, "notes_on_the_results": {"notes": ["The plasma frequency is 3.30 eV in the ab plane and 2.03 along c, with a root mean square of 2.94. On their own k-mesh, these sums have 0.32 states per eV and atom at the Fermi level.", "The resistivity times λ is 24.1 × 10⁻¹⁶ Ω m² in the ab plane and 53.4 along c, with a harmonic mean of 29.5."]}, "run_times": {"this_property": ["r²SCAN single point with band energies, 2 runs (7 atoms, 392 k-points): 13 s (bands at 75 k-points) and 15 s (bands at 192 k-points) on 4 vCPUs (AMD EPYC).", "r²SCAN single point with band energies (7 atoms, 392 k-points, bands at 320 k-points): 12 s on 16 vCPUs (AMD EPYC).", "BoltzTraP2, band interpolation and Boltzmann transport, 2 runs (7 atoms, 5 bands): 10 s (75 irreducible k-points) and 10 s (192 irreducible k-points) on 4 vCPUs (AMD EPYC).", "Together these used 6.4 vCPU-minutes."]}}